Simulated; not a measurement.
{"formula": "V2Ni5Pt2", "space_group": "P-1", "property": "relaxed structure and formation energy", "method": {"name": "r²SCAN", "program": "dft", "known_error": "On magnetic metals in our tests, it missed measured formation enthalpies by 0.08 eV per atom and volumes by 2% on average. Its competing phases and elements may have used any of our builds. Put on one zero, their energies agreed within 0.13 meV per atom in nine of ten, but about one magnetic run in fifty ended in another state."}, "notes": ["A learned potential took the relaxation's first steps, and DFT finished it. No distortion of lower symmetry was looked for, except any that an order of spins or orbitals brings, so the crystal may be unstable against one.", "The values with spin–orbit coupling rest on a further run, with no atom moved and the spins started along c. All the others leave it out.", "The hull is built from a list of measured and predicted phases of these elements, in the same method. Most of those were relaxed by a learned potential and then loosely by DFT, which in a few left the potential's cell as it was.", "In our tests the cohesive energies of 22 transition metals missed by 0.4 eV per atom on average, and a compound carries its elements' errors in proportion.", "The states at the Fermi level are averaged over about 0.1 eV.", "A label such as Ni1 counts that element's sites, in the structure's order.", "The formation energy is relative to bcc V, ferromagnetic fcc Ni and fcc Pt.", "Our list of phases has no other structure of this formula, so none was compared."], "caution": "Some of these results are doubtful; see the notes after them.", "values": {"formation_energy_eV_per_atom": -0.245, "energy_above_hull_meV_per_atom": 93, "cohesive_energy_eV_per_atom": 5.13, "band_gap_eV": 0.0, "states_at_fermi_level_per_eV_per_atom": 0.89, "unenhanced_sommerfeld_coefficient_mJ_per_K2_per_mol_of_atoms": 2.1, "density_g_per_cm3": 12.0, "volume_Å3_per_atom": 12.08, "magnetic_order": "antiferromagnetic", "kind_of_order_is_decided_in_this_method": false, "net_moment_μB_per_formula_unit": 0.0, "formation_energy_with_spin_orbit_eV_per_atom": -0.247, "band_gap_with_spin_orbit_eV": 0.0, "states_at_fermi_level_with_spin_orbit_per_eV_per_atom": 0.92, "dimensions_of_bonding": 3, "is_polar": false, "nearest_neighbours_Å": {"V–Ni": 2.44, "Ni–Pt": 2.49, "Ni–Ni": 2.52}, "neighbours": {"V": "8 Ni at 2.44 to 2.63 Å, 3 Pt (1 at 2.54, 1 at 2.56 and 1 at 2.60 Å) and 1 V at 2.75 Å [cuboctahedron]", "Ni1": "2 Pt at 2.49 Å, 6 Ni (2 at 2.52, 2 at 2.56 and 2 at 2.63 Å) and 4 V (2 at 2.57 and 2 at 2.63 Å) [cuboctahedron]", "Ni2": "3 V (1 at 2.44 and 2 at 2.57 Å), 5 Ni (3 at 2.56, 1 at 2.59 and 1 at 2.65 Å) and 4 Pt at 2.57 to 2.63 Å [cuboctahedron]", "Ni3": "6 Ni at 2.52 to 2.65 Å, 3 Pt (2 at 2.55 and 1 at 2.57 Å) and 3 V (1 at 2.55, 1 at 2.58 and 1 at 2.61 Å) [cuboctahedron]", "Pt": "8 Ni at 2.49 to 2.63 Å, 3 V (1 at 2.54, 1 at 2.56 and 1 at 2.60 Å) and 1 Pt at 2.70 Å [cuboctahedron]"}, "lowest_mixture_of_other_formulas": [{"formula": "VNi2Pt", "space_group": "I-4m2", "share_of_atoms": 0.889, "formation_energy_eV_per_atom": -0.38, "structure_is_from": "Alexandria"}, {"formula": "Ni", "share_of_atoms": 0.111}], "energy_above_that_mixture_meV_per_atom": 93}, "structure": {"cell": {"a": 4.414, "b": 4.486, "c": 5.782, "alpha": 83.41, "beta": 75.09, "gamma": 80.06}, "sites": [["V", "2i", 0.4331, 0.8817, 0.2345], ["Ni", "1a", 0, 0, 0], ["Ni", "2i", 0.0995, 0.226, 0.5639], ["Ni", "2i", 0.225, 0.4323, 0.106], ["Pt", "2i", 0.3298, 0.6791, 0.6758]], "relaxed_in": "r²SCAN", "before_relaxation": {"source": "a calculated one from the Alexandria database", "space_group": "P-1", "cell": {"a": 4.462, "b": 4.539, "c": 5.828, "alpha": 83.49, "beta": 75.19, "gamma": 80.03}, "sites": [["V", "2i", 0.4342, 0.8811, 0.2337], ["Ni", "1a", 0, 0, 0], ["Ni", "2i", 0.1009, 0.2255, 0.5638], ["Ni", "2i", 0.2259, 0.4313, 0.1056], ["Pt", "2i", 0.3301, 0.6794, 0.6747]]}}, "notes_on_the_results": {"notes": ["The magnetic order is undecided, since the lowest states are too close to rank with confidence. DFT often gives a metal weak moments that the real one lacks, so this one's may not be real."]}, "run_times": {"relaxation_and_ground_state": ["The learned potential PET-OMat, first guess at the structure, which DFT may not use (9 atoms): 11 s on 4 vCPUs (AMD EPYC).", "r²SCAN single point, 2 runs (9 atoms): 21 s (320 k-points, light settings) and 27 s (90 k-points, spin-polarised) on 4 vCPUs (AMD EPYC).", "r²SCAN single point, 24 runs: from 13 s (9 atoms, 320 k-points, spin-polarised, light settings) to 99 s (18 atoms, 160 k-points, spin-polarised, light settings) on 16 vCPUs (AMD EPYC), summing to 15 min.", "r²SCAN relaxation, 2 runs (9 atoms): 29 s (880 k-points, 4 steps) and 38 s (378 k-points, spin-polarised, 5 steps) on 16 vCPUs (AMD EPYC).", "r²SCAN single point with band energies, 2 runs (18 atoms, 440 k-points, bands at 280 k-points, spin-polarised): 97 s to 1.7 min each on 16 vCPUs (AMD EPYC).", "r²SCAN single point with density of states (18 atoms, 96 k-points, 768-point k-mesh for the density of states, spin-polarised): 55 s on 16 vCPUs (AMD EPYC).", "r²SCAN+SOC single point with density of states (18 atoms, 96 k-points, 768-point k-mesh for the density of states): 4.9 min on 16 vCPUs (AMD EPYC).", "Together these used 6.9 vCPU-hours."]}}